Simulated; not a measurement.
{"defect": "interstitial F", "place": "3.3 Å into the amorphous InGaZn₄O₇ from interface 1, amorphous InGaZn₄O₇ under amorphous HfO₂", "stack": "amorphous HfO₂ on amorphous InGaZn₄O₇", "series": ["interstitial F in a stack of amorphous HfO₂ on amorphous InGaZn₄O₇, by its depth at interface 1, amorphous InGaZn₄O₇ under amorphous HfO₂"], "model": "The clean cell has 263 atoms and is 11.0 × 11.0 Å in the plane. It repeats 14 Å of amorphous InGaZn₄O₇ and 12 Å of amorphous HfO₂, with no vacuum. The periodic stack has 14 Å of amorphous InGaZn₄O₇ and 12 Å of amorphous HfO₂, with two abrupt interfaces and no hydrogen. Both glasses were melted and quenched together, with walls to keep their cations from mixing, on the learned potential NEP89, and then annealed on the learned potential PET-MAD, while a restraint kept the layers from polarising along the normal. This one was chosen from 10 that r²SCAN relaxed, by their energies, gaps, built-in fields and odd coordinations. r²SCAN aged it by keeping whichever of 560 local disturbances lowered it, and relaxed its atoms and its period at a fixed area. It is one model of many possible local structures.", "method": "Plane-wave PAW DFT in our DFT code, with waves that fade out about a cutoff of 510 eV and end at 561, the one k-point (¼, ¼, ¼) and 0.01 eV of Gaussian smearing. The meta-GGA r²SCAN and the screened hybrid HSE06 each relaxed all the atoms, at a fixed lattice. The learned potential PET-MAD, which knows no charge, relaxed 98 starts near this site and proposed 22 forms. Rough neutral single points, and then the relaxed states' orbitals, suggested which charges could be stable with the Fermi level between about 0.0 and 2.7 eV on HSE06's scale below. No charge past ±4 was tried, nor past ±2 in a cell that differs from the clean one only by an O atom or an added H. r²SCAN relaxed the likeliest forms, and some that were built by rule, with the charge +1, 0 or −1. In each charge that it held, it also relaxed any new form among the lowest two that another learned potential found from those forms and 32 or more distortions. That search had two rounds, whose starts and forms are counted together, repeats included. The second had more and other distortions, and handed up to twice as many forms to r²SCAN. HSE06 relaxed the lowest of them and further starts, with the charge −1. Each charge's lowest state was then solved again, in every functional, with a free spin and a search for lower electronic states. A charge counts only if it stays at the defect. Its periodic images are removed by this study's own solution of Komsa and Pasquarello's model, with a Gaussian charge and a fitted dipole between layers of calculated permittivity, lined up at the far atoms. As a check, HSE06 relaxed each state again in a cell of twice the area, without that search. A layer's band edges are calculated apart, in the same functional on a k-mesh, and lined up by the potential at its inner atoms. They are the bulk material's, and lack a thin layer's confinement, though a monolayer's are those of the lone sheet. A crystal's have r²SCAN's shift from spin–orbit coupling, which nothing else has, and a glass's lie in the tails of its bands. No energy has vibrations or temperature.", "known_errors": "Against 10 measured levels of dangling bonds at Si and SiC under SiO₂, HSE06 was 0.58 eV off on average (28% of the gap). That failed our check, as it did no better between like cases than predicting no change. On Si its +1/0 levels were on average 0.31 eV too low (28%), and its 0/−1 levels 0.13 eV too high (12%). On SiC those of a C adatom over a second-layer C, which may not be the measured centre, were 2.01 eV too high (62%). Against 46 measured levels of main-group defects in bulk crystals, placed in the middle of such stacks' channels, HSE06 gave a value for 43, and was 0.13 eV off on average (7% of the gap). That missed our marks, but beat predicting no change between like cases. Against 24 measured levels of transition metals placed likewise, HSE06 was 0.18 eV off on average (13% of the gap). That passed our check. Against 9 measured levels in insulators, which are less surely assigned, HSE06 gave a value for 7, and was 0.54 eV off on average (8% of the insulator's calculated gap), mostly too low. That missed our marks, but beat predicting no change between like cases. Against 36 measured valence offsets at insulators, HSE06 was 0.73 eV off on average (36% of their size), mostly too low. That missed our marks, but beat predicting no change between like cases. HSE06's isotropic hyperfine couplings were a median of 22% from 9 measured ones. That missed our marks, but beat predicting no change between like cases. A 4×4 k-mesh moved r²SCAN's formation energies of seven defects by up to 0.03 eV (about 1%) in a stack on Si that is 12 Å wide, and a Si vacancy's by 0.18 eV (about 5%) in one of 11 Å. The search for forms had one round unless the method says two, and it can miss a lower one, above all in a glass. After one round, a harder search put some charge over 0.1 eV lower in r²SCAN in 18 of 70 random defects, by 0.55 eV on average (19% of those formation energies) and up to 1.3. After two, a third round did so in 8 of 50 others, by 0.47 eV on average (23% of those formation energies) and up to 1.0. A state with fewer than two unpaired electrons had our DFT code's light search for lower electronic states, and its standard one lowered none of 180 such states. In 139 defects, VASP's r²SCAN levels on the same structures differed by 0.02 eV on average (0.8% of the first layer's HSE06 gap).", "notes": ["In HSE06's charge −1 the stack has rebonded well beyond the defect, and an atom over 5 Å away has moved by over 1 Å. Its energy and levels include that rearrangement.", "In HSE06's charge −1 the atoms that have moved or rebonded reach nearly or right across the cell, so that form may need its own periodic images. ", "Other charges were tried only in r²SCAN, which gave none that HSE06 took up. This cell can't show a shallow level.", "In HSE06 the valence band of amorphous HfO₂ reaches into the gap of amorphous InGaZn₄O₇, to 0.30 eV, so a level or a Fermi level under that lies in that band."], "conventions": "Edges, levels and orbitals count from each functional's own valence edge of amorphous InGaZn₄O₇, where that layer comes nearest to the defect. A formation energy has the Fermi level there, and exchanges atoms with F₂ molecules. Atoms keep their numbers in the clean stack. The near atoms' places count from the defect's centre, with z across the layers. Each is at its periodic image nearest that, so a bond may cross the cell's edge. An IAO charge is an atom's charge in our DFT code's intrinsic atomic orbitals.", "band_edges_eV": {"HSE06": {"amorphous InGaZn₄O₇": {"valence": 0.0, "conduction": 2.47}, "amorphous HfO₂": {"valence": 0.3, "conduction": 5.86}}, "HISS": {"amorphous InGaZn₄O₇": {"valence": 0.0, "conduction": 3.4}, "amorphous HfO₂": {"valence": 0.34, "conduction": 6.7}}, "TASK": {"amorphous InGaZn₄O₇": {"valence": 0.0, "conduction": 2.25}, "amorphous HfO₂": {"valence": 0.12, "conduction": 5.43}}, "r²SCAN": {"amorphous InGaZn₄O₇": {"valence": 0.0, "conduction": 1.32}, "amorphous HfO₂": {"valence": 0.16, "conduction": 4.6}}}, "lowest held charges as the Fermi level rises through the gap of amorphous InGaZn₄O₇": {"HSE06": ["−1"], "HISS": ["−1"], "TASK": ["−1"], "r²SCAN": ["−1"]}, "charge_states": [{"charge": "−1", "formation_energy_eV": {"HSE06": -0.08, "HISS": 0.11, "r²SCAN": -1.2}, "in_HSE06": {"net_spin_moment_mu_B": 0, "atoms": [{"atom": "F264", "bonds_angstrom": {"Zn64": 1.994, "In14": 2.385}, "bond_angles_degrees": [90.1], "iao_charge": -0.74}, {"atom": "Ga9", "bonds_angstrom": {"O92": 1.816, "O91": 1.836, "O122": 1.867, "O83": 1.889}, "bond_angles_degrees": [89.4, 98.7, 100.2, 109.8, 121.9, 131.5], "iao_charge": 0.96, "iao_charge_in_the_clean_stack": 0.96}, {"atom": "O241", "bonds_angstrom": {"Zn32": 2.032, "Hf167": 2.074, "Hf169": 2.177}, "bond_angles_degrees": [96.4, 113.0, 135.4], "iao_charge": -0.95, "iao_charge_in_the_clean_stack": -0.92}, {"atom": "In15", "bonds_angstrom": {"O123": 2.038, "O111": 2.141, "O83": 2.143, "O109": 2.151, "O140": 2.263}, "iao_charge": 1.1, "iao_charge_in_the_clean_stack": 1.08}, {"atom": "O240", "bonds_angstrom": {"Ga7": 1.997, "Zn34": 2.099, "Zn50": 2.143, "In21": 2.147}, "bond_angles_degrees": [83.2, 89.8, 91.0, 96.0, 173.5, 179.1], "iao_charge": -1.06, "iao_charge_in_the_clean_stack": -1.11}, {"atom": "In21", "bonds_angstrom": {"O100": 2.041, "O98": 2.086, "O230": 2.136, "O240": 2.147, "O137": 2.211}, "iao_charge": 1.07, "iao_charge_in_the_clean_stack": 1.1}, {"atom": "O123", "bonds_angstrom": {"Zn49": 1.945, "In15": 2.038, "In19": 2.184}, "bond_angles_degrees": [97.7, 113.2, 137.2], "iao_charge": -0.99, "iao_charge_in_the_clean_stack": -0.96}, {"atom": "Zn50", "bonds_angstrom": {"O127": 1.875, "O111": 1.881, "O98": 1.958, "O240": 2.143}, "bond_angles_degrees": [86.5, 89.4, 101.8, 107.7, 131.1, 131.1], "iao_charge": 1.49, "iao_charge_in_the_clean_stack": 1.49}], "new_bonds_angstrom": {"Ga3–O67": 2.16, "Ga7–O240": 2.0, "In14–F264": 2.39, "In20–O230": 2.23, "Zn31–O104": 2.1, "Zn34–O83": 2.13, "Zn50–O111": 1.88, "Zn59–O122": 2.06, "Zn64–F264": 1.99}, "broken_bonds_angstrom": {"Ga9–O241": 2.65, "In15–O240": 3.0, "In21–O123": 3.02, "Zn50–O104": 3.17, "Zn59–O83": 2.99, "Zn64–O111": 3.29}, "largest_move_of_a_host_atom_angstrom": {"within 5 Å": 1.1, "beyond": 1.29}, "included_correction_for_periodic_images_eV": 0.03, "near_atoms_angstrom": {"F264": [0.0, 0.0, 0.0], "Zn64": [-0.15, -0.47, -1.93], "Zn53": [0.76, -1.11, 1.79], "Zn62": [2.19, 0.43, -0.45], "In14": [-2.23, -0.76, 0.36], "O97": [-2.03, 1.43, -0.11], "O111": [2.07, -1.38, 0.33], "Zn33": [-0.36, 2.49, 0.15], "O92": [-0.88, -2.13, 1.42], "O95": [1.42, 2.21, -0.81], "O132": [-1.63, -1.69, -1.59], "O142": [0.89, 0.67, 2.74], "O109": [1.76, -0.66, -2.3], "O85": [-0.73, 1.17, -2.72], "O190": [-1.96, 0.02, 2.34], "In15": [2.03, -2.61, -1.43], "O104": [3.25, 1.23, 1.03], "Ga9": [-0.31, -3.85, 1.24], "O83": [1.09, -3.92, -0.03], "Zn32": [-1.66, -1.66, 3.44], "Zn50": [3.77, -1.89, 0.96], "O140": [0.35, -3.59, -2.57], "O137": [-3.91, -2.06, 0.82], "O98": [4.55, -1.3, -0.74], "O122": [-1.73, -4.5, 0.2], "O241": [-1.28, -3.64, 3.69], "O91": [0.65, -4.94, 2.35], "Zn34": [2.53, -4.77, 1.29], "O123": [3.45, -3.56, -2.54], "O127": [4.48, -1.94, 2.69], "O240": [4.14, -3.89, 0.28], "O100": [-4.34, -2.76, -2.57], "Hf169": [0.74, -4.05, 4.39], "In21": [-5.2, -2.97, -0.73], "Zn49": [4.45, -2.36, -3.7], "O230": [-4.51, -4.96, -0.37], "Hf167": [-3.19, -4.16, 4.32], "Ga7": [4.58, 5.34, -0.54], "In19": [3.57, -5.35, -3.79]}}, "higher_forms_without_the_electronic_search": {"r²SCAN": [{"eV_higher": 0.14, "net_spin_moment_mu_B": 0, "new_bonds_angstrom": {"In22–F264": 2.29, "Zn31–F264": 2.09, "Zn33–F264": 2.15, "Zn46–F264": 2.11}}, {"eV_higher": 0.45, "net_spin_moment_mu_B": 0, "new_bonds_angstrom": {"Ga9–O116": 1.91, "Zn33–F264": 1.98, "Zn59–O122": 2.03, "Hf174–F264": 2.21}, "broken_bonds_angstrom": {"Zn33–O116": 3.35, "O116–Hf174": 4.21}}, {"eV_higher": 0.57, "net_spin_moment_mu_B": 0, "new_bonds_angstrom": {"Zn31–F264": 2.08, "Zn33–F264": 1.88}, "broken_bonds_angstrom": {"Zn33–O95": 3.6}}]}}], "charges_tried_and_not_held": {"r²SCAN": {"+1": "a hole lay in the stack's own filled states, wholly or in part", "0": "a hole lay in the stack's own filled states, wholly or in part"}}, "agreement_of_the_functionals": {"formation_energies_of_one_sign": "0 of 1"}, "run_times": ["r²SCAN relaxation in our DFT code, 11 runs (263 to 264 atoms): 108 to 1,810 s each on 16 vCPUs (AMD EPYC, AMD EPYC 9755, Intel Xeon, Intel Xeon 6975P-C).", "search of the defect's forms with the learned potential PET-MAD, 2 runs (264 atoms): 348 to 425 s each on 16 vCPUs (Intel Xeon).", "r²SCAN single point with a search for lower states in our DFT code (263 atoms): 173 s on 32 vCPUs (AMD EPYC).", "r²SCAN rough single points on the proposed forms in our DFT code, 4 runs (264 atoms): 260 to 573 s each on 16 vCPUs (AMD EPYC 9755, Intel Xeon).", "r²SCAN relaxation in our DFT code, 11 runs (263 to 264 atoms): 15 to 66 s each on one H100.", "relaxations with a learned potential, and not DFT, 2 runs (264 atoms): 5 to 15 s each on one shared H100.", "r²SCAN single point with a search for lower states in our DFT code (264 atoms): 19 s on one H100.", "HSE06 relaxation in our DFT code, 2 runs (263 to 526 atoms): 42 to 44 s each on one H200.", "HSE06 single point with a search for lower states in our DFT code (263 atoms): 1,211 s on 32 vCPUs (AMD EPYC).", "HSE06 relaxation in our DFT code, 2 runs (264 to 527 atoms): 27 to 80 s each on one H100.", "HSE06 single point with a search for lower states in our DFT code (264 atoms): 68 s on one H100.", "HISS single point with a search for lower states in our DFT code (264 atoms): 87 s on one H100.", "HISS single point with a search for lower states in our DFT code (263 atoms): 1,617 s on 32 vCPUs (AMD EPYC).", "TASK single point with a search for lower states in our DFT code (264 atoms): 20 s on one H100.", "TASK single point with a search for lower states in our DFT code (263 atoms): 174 s on 32 vCPUs (AMD EPYC)."]}